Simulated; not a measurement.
{"series": "The residual resistivity of RuAl (CsCl type) with Hf on sites of Al", "what_changes": "their number", "about": "These values are gathered from the members' own records, and the series may have further members that aren't given here. A pair of members is compared in the methods that have both. The methods disagree on it if two put it in opposite orders, each by more than any stated margin, and it's otherwise too close to tell if one is within that margin. Signs are counted likewise. A percentage is null where the mean size is within the margin. Agreement between methods doesn't show that they're right.", "quantities": [{"quantity": "the residual resistivity, in µΩ·cm", "methods_and_checks": ["The Kubo–Greenwood formula on plane-wave DFT in VASP, with our own extrapolation from an added scattering rate η to none, in three random supercells of about 200 sites, with their atoms at rest after relaxations by a learned potential and then PBEsol. The cells' scatter leaves a value unsure by several per cent or more, in all the methods alike, so close members' order is unsure. We didn't calculate whether a crystal would hold so much disorder. We compared about 680 of our results with about 3 defects for each 100 sites, in PBEsol, with the dilute limit by another method and program, which they needn't match exactly. In hosts with ample carriers, about 530 defects with no spin gave a median of 0.99 times that limit, with four fifths between 0.78 and 1.22 times, and all between 0.3 and 2.5. Another 70 weak scatterers, whose limit is under 5 µΩ·cm, gave 0.8 to 2.3 times, and 34 that were run with spin 0.2 to 1.9. In semimetals and other hosts with few carriers, 46 gave 0.1 to 3.3 times. That leaves out the cases that we call unresolved and ten whose guests lay in another place, and no larger amount was compared. The functionals share these errors, so their spread is no bound on them. This method narrowly passed its lab check on crystals. r²SCAN (or PBEsol, for three with moments) was off by a factor of 1.32 on average, where our limit for passing is 1.35, against the measured residual resistivities of 21 crystals with 2 to 26% of vacancies or solutes. It gave 0.6 to 1.3 times the measured value, but 3.5 times for one nitride whose perfect crystal is unstable. It put in the right order all ten pairs that differ only in amount, and whose measured values differ by over 20%. None had interstitials or exchanged atoms, and none was of NiAl, TiN, Ru, Mo, Rh or Ir."], "members": [{"member": "2.8 for each 100 of all its sites, which is 6% of its Al sites", "r²SCAN": 10.7, "PBEsol": 11.0, "LDA": 11.1}, {"member": "11.8 for each 100 of all its sites, which is 24% of its Al sites", "r²SCAN": 40.4, "PBEsol": 41.7, "LDA": 42.2}], "agreement": {"margin": 2.0, "all methods": {"on_each_member's_sign": {"agree": 2, "disagree": 0}, "on_each_pair's_order": {"agree": 1, "disagree": 0}}, "PBEsol against r²SCAN": {"on_each_member's_sign": {"agree": 2, "disagree": 0}, "on_each_pair's_order": {"agree": 1, "disagree": 0}, "mean_difference": 0.8, "mean_absolute_difference_as_percent_of_the_mean_size": 3.1, "mean_absolute_difference_in_changes_between_members_as_percent_of_their_mean_size": 3.4}, "LDA against r²SCAN": {"on_each_member's_sign": {"agree": 2, "disagree": 0}, "on_each_pair's_order": {"agree": 1, "disagree": 0}, "mean_difference": 1.1, "mean_absolute_difference_as_percent_of_the_mean_size": 4.3, "mean_absolute_difference_in_changes_between_members_as_percent_of_their_mean_size": 4.7}}}]}